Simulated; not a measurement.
{"series": "abstraction by a radical, as the reaction changes (crystal: Si; face: (001)-2×1 with rebonded SB steps; cover of the other sites: Cl; at a surface Si atom that is rebonded to a step)", "what_changes": "the reaction", "about": "These values are gathered from the members' own records, and the series may have further members that aren't given here. A pair of members is compared in the methods that have both. The methods disagree on it if two put it in opposite orders, each by more than any stated margin, and it's otherwise too close to tell if one is within that margin. Signs are counted likewise. A percentage is null where the mean size is within the margin. Agreement between methods doesn't show that they're right.", "quantities": [{"quantity": "the barrier from the lowest earlier minimum on the surface to the saddle, in eV", "methods_and_checks": ["Plane-wave PAW DFT on slabs in the DFT code, with no zero-point terms. A learned potential proposed the structures, r²SCAN+rVV10 converged them, and any other method is a single point on those. This sort of step missed our check against measurements. Against 3 measured activation energies for an H atom to take hydrogen from silicon or diamond, with zero-point terms added and the lowest of our mechanisms for each, r²SCAN+rVV10 was off by 0.15 eV on average (131% of their mean size), and too low in each. Most of that error is diamond's, as silicon has almost no barrier. RPBE has no dispersion term, so can put a state that dispersion binds, as it does a large adsorbed molecule, far too high. The methods' agreement is therefore also counted without it. A value “on a cluster” is a hybrid's on the slab, corrected to the named method on a cluster that is cut from it, and so isn't independent of that hybrid's."], "members": [{"member": "H(g) + Cl* → HCl(g)", "r²SCAN+rVV10": 0.24, "CCSD(T) on a cluster": 0.53, "HSE06-D3(BJ)": 0.37, "rev-vdW-DF2": 0.13, "RPBE": 0.21, "ωB97M-V on a cluster": 0.53}, {"member": "SiH₃(g) + Cl* → SiH₃Cl(g)", "note": "Its own record lists a doubt. The program warned of one of its states in HSE06-D3(BJ).", "r²SCAN+rVV10": 0.17, "HSE06-D3(BJ)": 0.2, "rev-vdW-DF2": 0.15, "RPBE": -0.03}], "agreement": {"margin": 0.03, "all methods but CCSD(T) on a cluster and RPBE and ωB97M-V on a cluster": {"on_each_member's_sign": {"agree": 2, "disagree": 0}, "on_each_pair's_order": {"agree": 0, "disagree": 0, "too_close_to_tell": 1}}, "all methods": {"on_each_member's_sign": {"agree": 1, "disagree": 0, "too_close_to_tell": 1}, "on_each_pair's_order": {"agree": 0, "disagree": 0, "too_close_to_tell": 1}}, "HSE06-D3(BJ) against r²SCAN+rVV10": {"on_each_member's_sign": {"agree": 2, "disagree": 0}, "on_each_pair's_order": {"agree": 1, "disagree": 0}, "mean_difference": 0.08, "mean_absolute_difference_as_percent_of_the_mean_size": 39.0, "mean_absolute_difference_in_changes_between_members_as_percent_of_their_mean_size": 142.9}, "rev-vdW-DF2 against r²SCAN+rVV10": {"on_each_member's_sign": {"agree": 2, "disagree": 0}, "on_each_pair's_order": {"agree": 0, "disagree": 0, "too_close_to_tell": 1}, "mean_difference": -0.065, "mean_absolute_difference_as_percent_of_the_mean_size": 31.7, "mean_absolute_difference_in_changes_between_members_as_percent_of_their_mean_size": 128.6}, "RPBE against r²SCAN+rVV10": {"on_each_member's_sign": {"agree": 1, "disagree": 0, "too_close_to_tell": 1}, "on_each_pair's_order": {"agree": 1, "disagree": 0}, "mean_difference": -0.115, "mean_absolute_difference_as_percent_of_the_mean_size": 56.1, "mean_absolute_difference_in_changes_between_members_as_percent_of_their_mean_size": 242.9}}}, {"quantity": "the largest rise on the whole way from the reactants to the products, any desorption included, in eV", "methods_and_checks": ["Plane-wave PAW DFT on slabs in the DFT code, with no zero-point terms. A learned potential proposed the structures, r²SCAN+rVV10 converged them, and any other method is a single point on those. This sort of step missed our check against measurements. Against 3 measured activation energies for an H atom to take hydrogen from silicon or diamond, with zero-point terms added and the lowest of our mechanisms for each, r²SCAN+rVV10 was off by 0.15 eV on average (131% of their mean size), and too low in each. Most of that error is diamond's, as silicon has almost no barrier. RPBE has no dispersion term, so can put a state that dispersion binds, as it does a large adsorbed molecule, far too high. The methods' agreement is therefore also counted without it. A value “on a cluster” is a hybrid's on the slab, corrected to the named method on a cluster that is cut from it, and so isn't independent of that hybrid's."], "members": [{"member": "H(g) + Cl* → HCl(g)", "r²SCAN+rVV10": 0.24, "CCSD(T) on a cluster": 0.53, "HSE06-D3(BJ)": 0.37, "rev-vdW-DF2": 0.14, "RPBE": 0.26, "ωB97M-V on a cluster": 0.53}, {"member": "SiH₃(g) + Cl* → SiH₃Cl(g)", "note": "Its own record lists a doubt.", "r²SCAN+rVV10": 0.37, "CCSD(T) on a cluster": 0.41, "HSE06-D3(BJ)": 0.49, "rev-vdW-DF2": 0.37, "RPBE": 0.04, "ωB97M-V on a cluster": 0.45}], "agreement": {"margin": 0.03, "all methods but CCSD(T) on a cluster and RPBE and ωB97M-V on a cluster": {"on_each_member's_sign": {"agree": 2, "disagree": 0}, "on_each_pair's_order": {"agree": 1, "disagree": 0}}, "all methods": {"on_each_member's_sign": {"agree": 2, "disagree": 0}, "on_each_pair's_order": {"agree": 0, "disagree": 1}}, "HSE06-D3(BJ) against r²SCAN+rVV10": {"on_each_member's_sign": {"agree": 2, "disagree": 0}, "on_each_pair's_order": {"agree": 1, "disagree": 0}, "mean_difference": 0.125, "mean_absolute_difference_as_percent_of_the_mean_size": 41.0, "mean_absolute_difference_in_changes_between_members_as_percent_of_their_mean_size": 7.7}, "rev-vdW-DF2 against r²SCAN+rVV10": {"on_each_member's_sign": {"agree": 2, "disagree": 0}, "on_each_pair's_order": {"agree": 1, "disagree": 0}, "mean_difference": -0.05, "mean_absolute_difference_as_percent_of_the_mean_size": 16.4, "mean_absolute_difference_in_changes_between_members_as_percent_of_their_mean_size": 76.9}, "CCSD(T) on a cluster against r²SCAN+rVV10": {"on_each_member's_sign": {"agree": 2, "disagree": 0}, "on_each_pair's_order": {"agree": 0, "disagree": 1}, "mean_difference": 0.165, "mean_absolute_difference_as_percent_of_the_mean_size": 54.1, "mean_absolute_difference_in_changes_between_members_as_percent_of_their_mean_size": 192.3}, "RPBE against r²SCAN+rVV10": {"on_each_member's_sign": {"agree": 2, "disagree": 0}, "on_each_pair's_order": {"agree": 0, "disagree": 1}, "mean_difference": -0.155, "mean_absolute_difference_as_percent_of_the_mean_size": 57.4, "mean_absolute_difference_in_changes_between_members_as_percent_of_their_mean_size": 269.2}, "ωB97M-V on a cluster against r²SCAN+rVV10": {"on_each_member's_sign": {"agree": 2, "disagree": 0}, "on_each_pair's_order": {"agree": 0, "disagree": 1}, "mean_difference": 0.185, "mean_absolute_difference_as_percent_of_the_mean_size": 60.7, "mean_absolute_difference_in_changes_between_members_as_percent_of_their_mean_size": 161.5}}}, {"quantity": "the saddle's energy from the gas, in eV", "methods_and_checks": ["Plane-wave PAW DFT on slabs in the DFT code, with no zero-point terms. A learned potential proposed the structures, r²SCAN+rVV10 converged them, and any other method is a single point on those. This sort of step missed our check against measurements. Against 3 measured activation energies for an H atom to take hydrogen from silicon or diamond, with zero-point terms added and the lowest of our mechanisms for each, r²SCAN+rVV10 was off by 0.15 eV on average (131% of their mean size), and too low in each. Most of that error is diamond's, as silicon has almost no barrier. RPBE has no dispersion term, so can put a state that dispersion binds, as it does a large adsorbed molecule, far too high. The methods' agreement is therefore also counted without it. A value “on a cluster” is a hybrid's on the slab, corrected to the named method on a cluster that is cut from it, and so isn't independent of that hybrid's."], "members": [{"member": "H(g) + Cl* → HCl(g)", "r²SCAN+rVV10": 0.18, "CCSD(T) on a cluster": 0.5, "HSE06-D3(BJ)": 0.34, "rev-vdW-DF2": 0.08, "RPBE": 0.26, "ωB97M-V on a cluster": 0.53}, {"member": "SiH₃(g) + Cl* → SiH₃Cl(g)", "note": "Its own record lists a doubt.", "r²SCAN+rVV10": -0.57, "HSE06-D3(BJ)": -0.66, "rev-vdW-DF2": -0.69, "RPBE": -0.08}], "agreement": {"margin": 0.03, "all methods but CCSD(T) on a cluster and RPBE and ωB97M-V on a cluster": {"on_each_member's_sign": {"agree": 2, "disagree": 0}, "on_each_pair's_order": {"agree": 1, "disagree": 0}}, "all methods": {"on_each_member's_sign": {"agree": 2, "disagree": 0}, "on_each_pair's_order": {"agree": 1, "disagree": 0}}, "HSE06-D3(BJ) against r²SCAN+rVV10": {"on_each_member's_sign": {"agree": 2, "disagree": 0}, "on_each_pair's_order": {"agree": 1, "disagree": 0}, "mean_difference": 0.035, "mean_absolute_difference_as_percent_of_the_mean_size": 33.3, "mean_absolute_difference_in_changes_between_members_as_percent_of_their_mean_size": 33.3}, "rev-vdW-DF2 against r²SCAN+rVV10": {"on_each_member's_sign": {"agree": 2, "disagree": 0}, "on_each_pair's_order": {"agree": 1, "disagree": 0}, "mean_difference": -0.11, "mean_absolute_difference_as_percent_of_the_mean_size": 29.3, "mean_absolute_difference_in_changes_between_members_as_percent_of_their_mean_size": 2.7}, "RPBE against r²SCAN+rVV10": {"on_each_member's_sign": {"agree": 2, "disagree": 0}, "on_each_pair's_order": {"agree": 1, "disagree": 0}, "mean_difference": 0.285, "mean_absolute_difference_as_percent_of_the_mean_size": 76.0, "mean_absolute_difference_in_changes_between_members_as_percent_of_their_mean_size": 54.7}}}, {"quantity": "the adsorption energy, in eV", "methods_and_checks": ["Plane-wave PAW DFT on slabs in the DFT code, with no zero-point terms. A learned potential proposed the structures, r²SCAN+rVV10 converged them, and any other method is a single point on those. This sort of step missed our check against measurements. Against 3 measured activation energies for an H atom to take hydrogen from silicon or diamond, with zero-point terms added and the lowest of our mechanisms for each, r²SCAN+rVV10 was off by 0.15 eV on average (131% of their mean size), and too low in each. Most of that error is diamond's, as silicon has almost no barrier. RPBE has no dispersion term, so can put a state that dispersion binds, as it does a large adsorbed molecule, far too high. The methods' agreement is therefore also counted without it. A value “on a cluster” is a hybrid's on the slab, corrected to the named method on a cluster that is cut from it, and so isn't independent of that hybrid's."], "members": [{"member": "H(g) + Cl* → HCl(g)", "r²SCAN+rVV10": -0.06, "CCSD(T) on a cluster": -0.03, "HSE06-D3(BJ)": -0.03, "rev-vdW-DF2": -0.06, "RPBE": 0.05, "ωB97M-V on a cluster": 0.0}, {"member": "SiH₃(g) + Cl* → SiH₃Cl(g)", "note": "Its own record lists a doubt. In its adsorbed state the surface is already a radical, so the gas has begun to react. The program warned of one of its states in HSE06-D3(BJ).", "r²SCAN+rVV10": -0.75, "HSE06-D3(BJ)": -0.86, "rev-vdW-DF2": -0.85, "RPBE": 0.04}], "agreement": {"margin": 0.03, "all methods but CCSD(T) on a cluster and RPBE and ωB97M-V on a cluster": {"on_each_member's_sign": {"agree": 1, "disagree": 0, "too_close_to_tell": 1}, "on_each_pair's_order": {"agree": 1, "disagree": 0}}, "all methods": {"on_each_member's_sign": {"agree": 0, "disagree": 2}, "on_each_pair's_order": {"agree": 0, "disagree": 0, "too_close_to_tell": 1}}, "HSE06-D3(BJ) against r²SCAN+rVV10": {"on_each_member's_sign": {"agree": 1, "disagree": 0, "too_close_to_tell": 1}, "on_each_pair's_order": {"agree": 1, "disagree": 0}, "mean_difference": -0.04, "mean_absolute_difference_as_percent_of_the_mean_size": 17.3, "mean_absolute_difference_in_changes_between_members_as_percent_of_their_mean_size": 20.3}, "rev-vdW-DF2 against r²SCAN+rVV10": {"on_each_member's_sign": {"agree": 2, "disagree": 0}, "on_each_pair's_order": {"agree": 1, "disagree": 0}, "mean_difference": -0.05, "mean_absolute_difference_as_percent_of_the_mean_size": 12.3, "mean_absolute_difference_in_changes_between_members_as_percent_of_their_mean_size": 14.5}, "RPBE against r²SCAN+rVV10": {"on_each_member's_sign": {"agree": 0, "disagree": 2}, "on_each_pair's_order": {"agree": 0, "disagree": 0, "too_close_to_tell": 1}, "mean_difference": 0.45, "mean_absolute_difference_as_percent_of_the_mean_size": 111.1, "mean_absolute_difference_in_changes_between_members_as_percent_of_their_mean_size": 98.6}}}, {"quantity": "the reaction energy, in eV", "methods_and_checks": ["Plane-wave PAW DFT on slabs in the DFT code, with no zero-point terms. A learned potential proposed the structures, r²SCAN+rVV10 converged them, and any other method is a single point on those. This sort of step missed our check against measurements. Against 3 measured activation energies for an H atom to take hydrogen from silicon or diamond, with zero-point terms added and the lowest of our mechanisms for each, r²SCAN+rVV10 was off by 0.15 eV on average (131% of their mean size), and too low in each. Most of that error is diamond's, as silicon has almost no barrier. RPBE has no dispersion term, so can put a state that dispersion binds, as it does a large adsorbed molecule, far too high. The methods' agreement is therefore also counted without it. A value “on a cluster” is a hybrid's on the slab, corrected to the named method on a cluster that is cut from it, and so isn't independent of that hybrid's."], "members": [{"member": "H(g) + Cl* → HCl(g)", "r²SCAN+rVV10": -0.37, "CCSD(T) on a cluster": -0.38, "HSE06-D3(BJ)": -0.33, "rev-vdW-DF2": -0.49, "RPBE": -0.67, "ωB97M-V on a cluster": -0.3}, {"member": "SiH₃(g) + Cl* → SiH₃Cl(g)", "note": "Its own record lists a doubt.", "r²SCAN+rVV10": -0.49, "CCSD(T) on a cluster": -0.55, "HSE06-D3(BJ)": -0.51, "rev-vdW-DF2": -0.49, "RPBE": -0.66, "ωB97M-V on a cluster": -0.55}], "agreement": {"margin": 0.03, "all methods but CCSD(T) on a cluster and RPBE and ωB97M-V on a cluster": {"on_each_member's_sign": {"agree": 2, "disagree": 0}, "on_each_pair's_order": {"agree": 0, "disagree": 0, "too_close_to_tell": 1}}, "all methods": {"on_each_member's_sign": {"agree": 2, "disagree": 0}, "on_each_pair's_order": {"agree": 0, "disagree": 0, "too_close_to_tell": 1}}, "HSE06-D3(BJ) against r²SCAN+rVV10": {"on_each_member's_sign": {"agree": 2, "disagree": 0}, "on_each_pair's_order": {"agree": 1, "disagree": 0}, "mean_difference": 0.01, "mean_absolute_difference_as_percent_of_the_mean_size": 7.0, "mean_absolute_difference_in_changes_between_members_as_percent_of_their_mean_size": 50.0}, "rev-vdW-DF2 against r²SCAN+rVV10": {"on_each_member's_sign": {"agree": 2, "disagree": 0}, "on_each_pair's_order": {"agree": 0, "disagree": 0, "too_close_to_tell": 1}, "mean_difference": -0.06, "mean_absolute_difference_as_percent_of_the_mean_size": 14.0, "mean_absolute_difference_in_changes_between_members_as_percent_of_their_mean_size": 100.0}, "CCSD(T) on a cluster against r²SCAN+rVV10": {"on_each_member's_sign": {"agree": 2, "disagree": 0}, "on_each_pair's_order": {"agree": 1, "disagree": 0}, "mean_difference": -0.035, "mean_absolute_difference_as_percent_of_the_mean_size": 8.1, "mean_absolute_difference_in_changes_between_members_as_percent_of_their_mean_size": 41.7}, "RPBE against r²SCAN+rVV10": {"on_each_member's_sign": {"agree": 2, "disagree": 0}, "on_each_pair's_order": {"agree": 0, "disagree": 0, "too_close_to_tell": 1}, "mean_difference": -0.235, "mean_absolute_difference_as_percent_of_the_mean_size": 54.7, "mean_absolute_difference_in_changes_between_members_as_percent_of_their_mean_size": 108.3}, "ωB97M-V on a cluster against r²SCAN+rVV10": {"on_each_member's_sign": {"agree": 2, "disagree": 0}, "on_each_pair's_order": {"agree": 1, "disagree": 0}, "mean_difference": 0.005, "mean_absolute_difference_as_percent_of_the_mean_size": 15.1, "mean_absolute_difference_in_changes_between_members_as_percent_of_their_mean_size": 108.3}}}]}